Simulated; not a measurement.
{"material": "Pbam Y₄C₅(010) on I4/mmm NbPd₃(101)", "family": "joints between two conductors", "design": {"substrate": "NbPd3", "film": "Y4C5", "fit": 1}, "method": "One abrupt interface between two stoichiometric slabs in vacuum, at 0 K, with the film strained to the substrate. Indices are on the axes of each space group's standard setting. Each crystal was relaxed beforehand in r²SCAN+rVV10 in VASP. The learned potential PET-MAD ranked its faces and endings, and with D3 chose the arrangement, and but for magnetic metals and some other magnets set the film's thinning and inner displacements and each slab's far face, which DFT holds as they are. r²SCAN+rVV10 in our DFT code (PAW, 480 eV, dipole correction) relaxed up to 6 Å on each side of the interface, and the same atoms of each slab alone, for up to three pairs of endings. The values are those of the pair with the highest work of separation less the cost of its two cuts, which is the potential's less what the bare slabs gain in DFT.", "check_against_measurements": {"summary": "The works were compared with published values for 30 pairs. The 6 pairs of solid elements, whose values rest on estimated surface energies, were 0.27 J/m² off (root mean square), but the 24 of a metal on a carbide, nitride or boride, mostly measured as liquid drops and then raised by 28% (the median by which the solid metals' calculated surface energies exceed their liquids' measured surface tensions), were 1.3 J/m² too high on average, and their differences hardly beat predicting none (1.15 against 1.26 J/m²). The work functions of 41 faces, nearly all of elements, were 0.31 eV off, and 0.11 eV too low on average. Works between other compounds, and the distance, are unchecked. About a fifth of the library was added after this comparison: most of its magnets, ordered alloys and semimetals, every crystal of over 24 atoms, and those with Pr, Nd or a noble gas.", "properties": {"work of separation": {"bar": "missed, with an error in a change of 1.18 J/m², against a bar of 0.45 and 1.44 for predicting no change", "least_change_taken_as_resolved": "1.45 J/m²"}, "contact potential": {"bar": "missed, with an error in a change of 0.41 eV, against a bar of 0.30 and 0.82 for predicting no change", "least_change_taken_as_resolved": "0.45 eV"}}}, "warnings": ["Nothing tests how far the two crystals would react in time, or whether this interface could be grown. Other faces, endings or oxygen contents can give very different values."], "caution": "Some of these results are doubtful; see the notes after them.", "substrate": {"formula": "NbPd3", "space_group": "I4/mmm", "lattice_lengths_A": [3.896, 3.896, 7.995], "face": "(101)", "cells_in_the_ending": 1, "outer_planes_before_relaxing": "Nb, Pd at 0.9 Å, Pd at 1.8 Å, Pd at 2.6 Å", "on_the_relaxed_bare_face": "each element's outermost atom lies at a depth of 0.0 Å for Nb and 0.5 Å for Pd", "bare_work_function_eV": 3.6}, "film": {"formula": "Y4C5", "space_group": "Pbam", "lattice_lengths_A": [6.567, 11.939, 3.661], "face": "(010)", "cells_in_the_ending": 1, "outer_planes_before_relaxing": "C, Y at 0.5 Å, C at 0.9 Å, C at 1.3 Å", "on_the_relaxed_bare_face": "each element's outermost atom lies at a depth of 0.0 Å for C and 0.3 Å for Y", "note": "The lattice lengths are the unstrained crystal's, and the bare levels the strained film's.", "bare_work_function_eV": 2.72}, "fit": "3 cells of Y₄C₅(010) on 4 of NbPd₃(101), with [10-1] along [1-3-1], in 69.3 Å² and 118 atoms; the film is strained by −1.0% and −2.9% in the plane and +0.9% along its normal", "values": {"work_of_separation_J_per_m2": 4.23, "shortest_distance_across_A": 2.01, "contact_potential_eV": -0.88}, "standard_errors": {}, "definitions": {"work_of_separation_J_per_m2": "The energy to part the interface into two relaxed slabs, with the film still strained.", "shortest_distance_across_A": "The shortest distance between an atom of the substrate and one of the film.", "contact_potential_eV": "The film's work function less the substrate's, on the bare faces that join."}, "search": ["the learned potential PET-MAD, with D3's dispersion, relaxed 96 placings of 6 pairs of endings, and has a work of separation of 4.64 J/m² for this one", "NbPd₃ ends, before relaxing and in one cell of its face, in Nb, Pd at 0.9 Å, Pd at 1.8 Å, Pd at 2.6 Å", "Y₄C₅ ends, before relaxing and in one cell of its face, in C, Y at 0.5 Å, C at 0.9 Å, C at 1.3 Å"], "other_endings": ["in the same DFT with NbPd₃ ending in Pd, Nb at 0.9 Å, Pd at 1.8 Å, Pd at 2.6 Å, which ranks 0.32 J/m² behind: contact potential −1.88 eV and work of separation 3.70 J/m², with a bare work function of 4.60 eV for NbPd₃ and C–Pd nearest across (its joined cell's furthest atom, of Nb, moved 0.71 Å)", "in the same DFT with Y₄C₅ ending in Y, C at 0.5 Å, Y at 1.0 Å, C at 2.4 Å, which ranks 0.78 J/m² behind: contact potential −0.43 eV and work of separation 3.49 J/m², with a bare work function of 3.17 eV for Y₄C₅ and C–Nb nearest across (its joined cell's furthest atom, of Nb, moved 1.31 Å; less sure, for a rearranged joined cell)"], "bonding": "shortest distance across 2.01 Å (C–Nb, the film's atom first); contacts within 1.17 times their covalent radii and 0.7 Å of both atoms' shortest: C–Nb 10.1 per nm² at 2.01–2.50 Å, C–Pd 1.4 per nm² at 2.51 Å, Y–Pd 7.2 per nm² at 2.82–3.39 Å", "structure": {"cell_A": [[5.844, 4.447, 0.0], [-3.896, 8.894, 0.0], [0.0, 0.0, 38.4]], "symbols": "Pd Pd Pd Nb Pd Pd Pd Nb Pd Pd Pd Nb Pd Pd Pd Nb Pd Pd Pd Nb Pd Pd Pd Nb Pd Pd Pd Nb Pd Pd Pd Nb Pd Pd Pd Nb Pd Pd Pd Nb Pd Pd Pd Nb Pd Pd Pd Nb Pd Pd Pd Nb Pd Pd Pd Nb Pd Pd Pd Nb Pd Pd Pd Nb Y C Y C Y C C Y C Y C Y C Y C C Y C Y C Y C Y C C Y C Y C Y C Y C C Y C Y C Y C Y C C Y C Y C Y C Y C C Y C", "substrate_atoms": 64, "positions_from_the_learned_potential_A": [[-0.0, 4.7, 6.79], [-0.0, 7.38, 7.53], [1.95, 5.6, 8.43], [1.95, 8.23, 9.17], [-0.0, 6.42, 10.17], [1.95, 4.64, 11.01], [1.95, 7.28, 11.87], [-0.0, 5.48, 12.74], [-0.0, 8.13, 13.62], [1.95, 6.32, 14.51], [0.0, 4.51, 15.39], [-0.05, 7.17, 16.21], [1.96, 5.36, 17.1], [1.84, 8.02, 17.87], [-0.03, 6.13, 18.82], [3.86, 8.85, 19.32], [1.95, 9.15, 6.79], [1.95, 11.83, 7.53], [-1.95, 5.6, 8.43], [-1.95, 8.23, 9.17], [1.95, 10.87, 10.17], [-1.95, 4.64, 11.01], [-1.95, 7.28, 11.87], [1.95, 9.93, 12.74], [1.95, 12.58, 13.62], [-1.95, 6.33, 14.42], [1.93, 8.98, 15.31], [1.9, 11.62, 16.29], [-1.99, 5.45, 16.97], [-2.13, 7.95, 18.21], [1.74, 10.56, 18.93], [-0.31, 8.5, 20.07], [-1.95, 9.15, 6.79], [1.95, 2.93, 7.53], [-0.0, 10.05, 8.43], [3.89, 3.78, 9.17], [1.95, 1.97, 10.17], [-0.0, 9.08, 11.01], [-0.0, 11.72, 11.87], [-1.95, 9.93, 12.74], [1.95, 3.68, 13.62], [-0.01, 10.78, 14.49], [-1.96, 8.93, 15.36], [2.01, 2.75, 16.28], [-0.07, 9.79, 17.08], [3.99, 3.64, 17.99], [2.29, 1.87, 19.03], [0.2, 0.77, 20.01], [3.89, 4.7, 6.79], [3.89, 7.38, 7.53], [-0.0, 1.15, 8.43], [-0.0, 3.78, 9.17], [3.89, 6.42, 10.17], [-0.0, 0.19, 11.01], [-0.0, 2.83, 11.87], [3.9, 5.48, 12.74], [3.9, 8.13, 13.62], [0.02, 1.89, 14.48], [3.92, 4.56, 15.36], [3.95, 7.18, 16.25], [0.11, 0.95, 17.08], [0.18, 3.47, 18.14], [3.98, 6.19, 18.81], [2.14, 6.91, 20.32], [2.68, 6.74, 31.61], [-2.82, 7.62, 31.1], [-1.87, 5.38, 30.69], [3.07, 7.65, 29.37], [0.69, 6.71, 28.77], [-1.6, 5.94, 28.42], [2.97, 7.46, 28.05], [1.99, 9.68, 27.57], [-1.46, 6.22, 27.11], [2.67, 6.82, 25.75], [1.67, 9.06, 25.28], [-1.86, 5.3, 24.74], [2.2, 5.88, 23.51], [1.37, 8.33, 22.96], [3.63, 9.05, 22.61], [2.26, 6.08, 22.19], [2.73, 11.19, 21.51], [3.5, 8.7, 21.3], [0.08, 0.81, 31.61], [0.43, 6.14, 31.1], [1.38, 3.89, 30.69], [0.47, 1.72, 29.37], [3.94, 5.23, 28.77], [1.65, 4.46, 28.42], [0.37, 1.54, 28.05], [-0.61, 3.75, 27.57], [1.79, 4.74, 27.11], [0.07, 0.9, 25.7], [-0.88, 3.08, 25.21], [1.38, 3.78, 24.64], [5.51, 4.42, 23.27], [4.57, 6.77, 22.79], [1.11, 3.13, 22.22], [5.6, 4.56, 21.94], [-0.03, 5.3, 21.71], [0.82, 2.39, 21.14], [-0.57, 8.22, 31.61], [3.68, 4.65, 31.1], [0.73, 11.31, 30.69], [-0.18, 9.13, 29.37], [-2.56, 8.19, 28.77], [1.0, 11.87, 28.42], [-0.28, 8.95, 28.05], [2.64, 2.27, 27.57], [1.14, 12.15, 27.11], [-0.59, 8.32, 25.74], [-1.54, 10.51, 25.2], [0.74, 11.27, 24.7], [-1.03, 7.35, 23.22], [-1.85, 9.78, 22.84], [0.46, 10.69, 22.44], [-0.83, 7.67, 21.92], [3.28, 3.75, 21.1], [0.27, 10.04, 21.3]], "relaxed_positions_A": [[-0.0, 4.7, 6.79], [-0.0, 7.38, 7.53], [1.95, 5.6, 8.43], [1.95, 8.23, 9.17], [-0.0, 6.42, 10.17], [1.95, 4.64, 11.01], [1.95, 7.28, 11.87], [0.0, 5.48, 12.74], [0.0, 8.13, 13.62], [1.95, 6.33, 14.49], [0.01, 4.53, 15.38], [-0.04, 7.2, 16.22], [1.98, 5.39, 17.11], [1.81, 8.05, 17.89], [-0.02, 6.12, 18.82], [3.88, 8.84, 19.33], [1.95, 9.15, 6.79], [1.95, 11.83, 7.53], [-1.95, 5.6, 8.43], [-1.95, 8.23, 9.17], [1.95, 10.87, 10.17], [-1.95, 4.64, 11.01], [-1.95, 7.28, 11.87], [1.95, 9.93, 12.74], [1.95, 12.58, 13.62], [-1.95, 6.33, 14.41], [1.93, 8.99, 15.33], [1.89, 11.63, 16.3], [-1.99, 5.46, 16.98], [-2.12, 7.94, 18.17], [1.75, 10.56, 18.95], [-0.31, 8.48, 20.05], [-1.95, 9.15, 6.79], [1.95, 2.93, 7.53], [-0.0, 10.05, 8.43], [3.89, 3.78, 9.17], [1.95, 1.97, 10.17], [-0.0, 9.08, 11.01], [0.0, 11.72, 11.87], [-1.95, 9.93, 12.74], [1.95, 3.68, 13.62], [-0.01, 10.78, 14.5], [-1.96, 8.93, 15.36], [1.99, 2.75, 16.28], [-0.11, 9.82, 17.11], [3.98, 3.62, 17.98], [2.32, 1.89, 19.16], [0.19, 0.77, 19.99], [3.89, 4.7, 6.79], [3.89, 7.38, 7.53], [-0.0, 1.15, 8.43], [-0.0, 3.78, 9.17], [3.89, 6.42, 10.17], [-0.0, 0.19, 11.01], [0.0, 2.83, 11.87], [3.9, 5.48, 12.74], [3.9, 8.13, 13.62], [0.02, 1.89, 14.47], [3.92, 4.56, 15.35], [3.96, 7.19, 16.25], [0.11, 0.95, 17.08], [0.2, 3.47, 18.11], [3.98, 6.16, 18.8], [2.16, 6.9, 20.31], [2.67, 6.72, 31.62], [-2.82, 7.61, 31.11], [-1.88, 5.36, 30.7], [3.06, 7.63, 29.38], [0.68, 6.7, 28.78], [-1.61, 5.93, 28.42], [2.96, 7.45, 28.06], [1.98, 9.67, 27.58], [-1.47, 6.2, 27.12], [2.66, 6.82, 25.76], [1.67, 9.06, 25.28], [-1.85, 5.29, 24.76], [2.19, 5.86, 23.5], [1.41, 8.33, 22.96], [3.66, 9.08, 22.63], [2.28, 6.08, 22.17], [2.75, 11.22, 21.5], [3.55, 8.73, 21.31], [0.07, 0.8, 31.62], [0.42, 6.12, 31.11], [1.37, 3.88, 30.7], [0.46, 1.71, 29.38], [3.93, 5.22, 28.78], [1.64, 4.45, 28.42], [0.36, 1.52, 28.06], [-0.62, 3.74, 27.58], [1.78, 4.72, 27.12], [0.06, 0.91, 25.71], [-0.88, 3.09, 25.23], [1.38, 3.77, 24.65], [5.54, 4.45, 23.3], [4.58, 6.79, 22.8], [1.12, 3.12, 22.22], [5.61, 4.57, 21.95], [-0.0, 5.29, 21.7], [0.85, 2.39, 21.14], [-0.58, 8.21, 31.62], [3.67, 4.64, 31.11], [0.72, 11.29, 30.7], [-0.19, 9.12, 29.38], [-2.57, 8.18, 28.78], [0.99, 11.86, 28.42], [-0.29, 8.93, 28.06], [2.63, 2.26, 27.58], [1.13, 12.13, 27.12], [-0.59, 8.33, 25.74], [-1.53, 10.52, 25.2], [0.74, 11.26, 24.7], [-0.98, 7.39, 23.24], [-1.83, 9.78, 22.84], [0.49, 10.68, 22.4], [-0.81, 7.66, 21.93], [3.29, 3.78, 21.11], [0.31, 10.03, 21.26]], "largest_force_eV_per_A": 0.034}, "notes_on_the_results": {"warnings": ["The joined cell has rearranged, moving an atom of Nb in NbPd₃ by 2.5 Å, and another search could end elsewhere."]}, "run_times": ["structure search with the learned potential PET-MAD and D3 (118 atoms): 474 s on 16 vCPUs (AMD EPYC).", "r²SCAN+rVV10 relaxation of a slab in our DFT code, 7 runs (54 to 118 atoms): 52 to 315 s each on 16 vCPUs (AMD EPYC, Intel Xeon).", "r²SCAN+rVV10 single point of a slab in our DFT code, 7 runs (54 to 118 atoms): 52 to 311 s each on 16 vCPUs (AMD EPYC, Intel Xeon)."]}